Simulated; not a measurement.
{"formula": "C17H15N5O2", "space_group": "P1", "property": "electric field gradients and quadrupole couplings", "method": {"name": "r²SCAN+rVV10", "program": "dft", "known_error": "In our tests on 74 crystals, 83 quadrupole couplings of various elements lay typically 10% from the measured ones, and within 25% four times in five, though small ones can be far off."}, "notes": ["The gradients are for atoms at rest. Vzz is the tensor's principal value of largest size. A coupling is the size of eQVzz/h, for the isotope's tabulated quadrupole moment Q (Stone, IAEA, INDC(NDS)-0833, 2021). A site's number counts its element's sites in the structure's order.", "Our tests had no ²H, and no ¹⁴N in a molecule. Where water or a CH₃, NH₃ or NH₄ group turns, a measured coupling is an average, and can be far smaller."], "caution": "Some of these results are doubtful; see the notes after them.", "structure": {"cell": {"a": 4.699, "b": 5.71, "c": 13.412, "alpha": 79.76, "beta": 87.48, "gamma": 90.14}, "sites": [["C", "1a", 0, 0, 0], ["C", "1a", 0.0062, 0.6913, 0.525], ["C", "1a", 0.1989, 0.5376, 0.3489], ["C", "1a", 0.2107, 0.8233, 0.4604], ["C", "1a", 0.228, 0.8769, 0.0563], ["C", "1a", 0.2917, 0.9637, 0.1465], ["C", "1a", 0.3065, 0.7491, 0.3715], ["C", "1a", 0.3373, 0.1264, 0.6933], ["C", "1a", 0.3817, 0.2713, 0.7643], ["C", "1a", 0.4885, 0.9153, 0.6989], ["C", "1a", 0.5253, 0.8952, 0.3021], ["C", "1a", 0.5743, 0.2105, 0.8403], ["C", "1a", 0.6816, 0.8522, 0.7738], ["C", "1a", 0.7269, -0.0008, 0.845], ["C", "1a", 0.8925, 0.4842, 0.5009], ["C", "1a", 0.9441, 0.2385, 0.1177], ["C", "1a", 0.9908, 0.4074, 0.4128], ["H", "1a", 0.0484, 0.7738, 0.9062], ["H", "1a", 0.1833, 0.1754, 0.6356], ["H", "1a", 0.2764, 0.4747, 0.281], ["H", "1a", 0.295, 0.9871, 0.4786], ["H", "1a", 0.2619, 0.4341, 0.7625], ["H", "1a", 0.4541, 0.7976, 0.6454], ["H", "1a", 0.5028, 0.084, 0.3048], ["H", "1a", 0.5996, 0.3222, 0.8964], ["H", "1a", 0.6496, 0.5099, 0.1091], ["H", "1a", 0.7415, 0.8403, 0.3213], ["H", "1a", 0.7291, 0.3837, 0.5505], ["H", "1a", 0.7961, 0.6859, 0.7793], ["H", "1a", 0.8682, 0.4667, 0.2138], ["H", "1a", 0.9071, 0.2446, 0.3936], ["H", "1a", 0.9334, 0.7526, 0.5937], ["O", "1a", 0.3129, 0.5972, 0.9601], ["O", "1a", 0.5038, 0.8562, 0.1995], ["N", "1a", 0.1519, 0.135, 0.1786], ["N", "1a", 0.3715, 0.6848, 0.0371], ["N", "1a", 0.8036, 0.4137, 0.1507], ["N", "1a", 0.8656, 0.1802, 0.0306], ["N", "1a", 0.928, 0.9193, 0.9163]], "relaxed_in": "r²SCAN+rVV10", "starting_structure": "a measured one from the Crystallography Open Database"}, "values": {"sites": {"C1": {"Vzz_1e21_V_per_m2": 2.53, "asymmetry": 0.52}, "C2": {"Vzz_1e21_V_per_m2": 3.11, "asymmetry": 0.08}, "C3": {"Vzz_1e21_V_per_m2": 2.82, "asymmetry": 0.06}, "C4": {"Vzz_1e21_V_per_m2": 2.75, "asymmetry": 0.17}, "C5": {"Vzz_1e21_V_per_m2": 0.57, "asymmetry": 0.36}, "C6": {"Vzz_1e21_V_per_m2": -3.32, "asymmetry": 0.63}, "C7": {"Vzz_1e21_V_per_m2": 2.76, "asymmetry": 0.42}, "C8": {"Vzz_1e21_V_per_m2": 2.66, "asymmetry": 0.17}, "C9": {"Vzz_1e21_V_per_m2": 3.02, "asymmetry": 0.14}, "C10": {"Vzz_1e21_V_per_m2": 2.82, "asymmetry": 0.16}, "C11": {"Vzz_1e21_V_per_m2": 4.76, "asymmetry": 0.26}, "C12": {"Vzz_1e21_V_per_m2": 2.99, "asymmetry": 0.47}, "C13": {"Vzz_1e21_V_per_m2": 2.33, "asymmetry": 0.36}, "C14": {"Vzz_1e21_V_per_m2": -3.06, "asymmetry": 0.08}, "C15": {"Vzz_1e21_V_per_m2": 3.0, "asymmetry": 0.07}, "C16": {"Vzz_1e21_V_per_m2": 2.83, "asymmetry": 0.27}, "C17": {"Vzz_1e21_V_per_m2": 3.03, "asymmetry": 0.14}, "H1": {"Vzz_1e21_V_per_m2": 2.65, "asymmetry": 0.23, "isotope": "2H", "quadrupole_coupling_size_MHz": 0.183, "highest_NQR_line_MHz": 0.148}, "H2": {"Vzz_1e21_V_per_m2": 2.89, "asymmetry": 0.07, "isotope": "2H", "quadrupole_coupling_size_MHz": 0.2, "highest_NQR_line_MHz": 0.154}, "H3": {"Vzz_1e21_V_per_m2": 2.76, "asymmetry": 0.04, "isotope": "2H", "quadrupole_coupling_size_MHz": 0.191, "highest_NQR_line_MHz": 0.145}, "H4": {"Vzz_1e21_V_per_m2": 2.84, "asymmetry": 0.07, "isotope": "2H", "quadrupole_coupling_size_MHz": 0.197, "highest_NQR_line_MHz": 0.151}, "H5": {"Vzz_1e21_V_per_m2": 2.9, "asymmetry": 0.05, "isotope": "2H", "quadrupole_coupling_size_MHz": 0.2, "highest_NQR_line_MHz": 0.153}, "H6": {"Vzz_1e21_V_per_m2": 2.88, "asymmetry": 0.06, "isotope": "2H", "quadrupole_coupling_size_MHz": 0.199, "highest_NQR_line_MHz": 0.152}, "H7": {"Vzz_1e21_V_per_m2": 2.69, "asymmetry": 0.08, "isotope": "2H", "quadrupole_coupling_size_MHz": 0.186, "highest_NQR_line_MHz": 0.143}, "H8": {"Vzz_1e21_V_per_m2": 2.77, "asymmetry": 0.04, "isotope": "2H", "quadrupole_coupling_size_MHz": 0.192, "highest_NQR_line_MHz": 0.146}, "H9": {"Vzz_1e21_V_per_m2": 2.64, "asymmetry": 0.18, "isotope": "2H", "quadrupole_coupling_size_MHz": 0.183, "highest_NQR_line_MHz": 0.145}, "H10": {"Vzz_1e21_V_per_m2": 2.66, "asymmetry": 0.09, "isotope": "2H", "quadrupole_coupling_size_MHz": 0.184, "highest_NQR_line_MHz": 0.142}, "H11": {"Vzz_1e21_V_per_m2": 2.82, "asymmetry": 0.06, "isotope": "2H", "quadrupole_coupling_size_MHz": 0.195, "highest_NQR_line_MHz": 0.149}, "H12": {"Vzz_1e21_V_per_m2": 2.86, "asymmetry": 0.09, "isotope": "2H", "quadrupole_coupling_size_MHz": 0.197, "highest_NQR_line_MHz": 0.152}, "H13": {"Vzz_1e21_V_per_m2": 3.78, "asymmetry": 0.14, "isotope": "2H", "quadrupole_coupling_size_MHz": 0.261, "highest_NQR_line_MHz": 0.205}, "H14": {"Vzz_1e21_V_per_m2": 2.87, "asymmetry": 0.05, "isotope": "2H", "quadrupole_coupling_size_MHz": 0.198, "highest_NQR_line_MHz": 0.151}, "H15": {"Vzz_1e21_V_per_m2": 2.86, "asymmetry": 0.06, "isotope": "2H", "quadrupole_coupling_size_MHz": 0.197, "highest_NQR_line_MHz": 0.151}, "O1": {"Vzz_1e21_V_per_m2": -23.0, "asymmetry": 0.49, "isotope": "17O", "quadrupole_coupling_size_MHz": 14.2, "highest_NQR_line_MHz": 4.08}, "O2": {"Vzz_1e21_V_per_m2": 17.0, "asymmetry": 0.53, "isotope": "17O", "quadrupole_coupling_size_MHz": 10.6, "highest_NQR_line_MHz": 3.02}, "N1": {"Vzz_1e21_V_per_m2": -6.93, "asymmetry": 0.52, "Vzz_axis": "at 54° to its shortest bond (to C)", "isotope": "14N", "quadrupole_coupling_size_MHz": 3.43, "highest_NQR_line_MHz": 3.01}, "N2": {"Vzz_1e21_V_per_m2": -12.0, "asymmetry": 0.23, "Vzz_axis": "at 69° to its shortest bond (to O)", "isotope": "14N", "quadrupole_coupling_size_MHz": 5.91, "highest_NQR_line_MHz": 4.77}, "N3": {"Vzz_1e21_V_per_m2": -6.07, "asymmetry": 0.5, "Vzz_axis": "at 88° to the line to its nearest atom, an H", "isotope": "14N", "quadrupole_coupling_size_MHz": 3.0, "highest_NQR_line_MHz": 2.62}, "N4": {"Vzz_1e21_V_per_m2": -7.21, "asymmetry": 0.59, "Vzz_axis": "at 57° to its shortest bond (to C)", "isotope": "14N", "quadrupole_coupling_size_MHz": 3.57, "highest_NQR_line_MHz": 3.2}, "N5": {"Vzz_1e21_V_per_m2": -5.2, "asymmetry": 0.86, "Vzz_axis": "at 89° to the line to its nearest atom, an H", "isotope": "14N", "quadrupole_coupling_size_MHz": 2.57, "highest_NQR_line_MHz": 2.48}}}, "ground_state": {"method": "r²SCAN+rVV10", "program": "dft", "energy_above_hull_meV_per_atom": 250, "magnetic_order": "none"}, "notes_on_the_results": {"notes": ["By Löwdin's projections, N1's p orbital along the axis of Vzz holds 1.58 electrons, and the two across it 1.22 each on average; N2's p orbital along the axis of Vzz holds 1.52 electrons, and the two across it 1.00 each on average; N4's p orbital along the axis of Vzz holds 1.58 electrons, and the two across it 1.21 each on average. These counts move charge from anions to cations, so they compare only between sites with like neighbours, and to about 0.03 electron. In our tests such counts followed large changes of a gradient, but not always those of about 10%.", "Where the asymmetry is near 1, Vzz's sign and axis say little.", "The remaining notes are on the crystal's structure and ground state.", "In our tests on crystals of molecules, so narrow a gap in r²SCAN+rVV10 was typically 25 to 40% narrower than HSE06's, which may itself be too narrow."]}, "run_times": {"this_property": ["r²SCAN+rVV10 single point with electric field gradients (39 atoms, 128 k-points): 26 s on 16 vCPUs (AMD EPYC).", "r²SCAN+rVV10 single point (39 atoms, 128 k-points): 46 s on 16 vCPUs (AMD EPYC).", "Together these used 19 vCPU-minutes."]}}